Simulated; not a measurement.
{"material": "amorphous Al₅₆Hf₄₄ oxynitride with 45% N", "family": "amorphous high-κ oxides", "design": {"base": "Hf", "second": "Al", "second_percent": 56, "third": null, "third_percent": 0, "fourth": null, "fourth_percent": 0, "nitrogen": 45}, "nominal_atomic_percent": {"Al": 23.29, "Hf": 18.3, "N": 26.28, "O": 32.12}, "method": "One cell of this glass, which learned potentials quenched from the melt and DFT then relaxed. One cell's values scatter about the glass's. Springs kept the hot anions from pairing. So fast a quench leaves more disorder than a real glass has, and the composition may really crystallise or unmix. VASP then calculated the cells in r²SCAN+rVV10 at one k-point, without spin. A learned potential proposes how the ions follow a strain or a field, and directions in which it slides are pinned. That can leave one cell's modulus a fifth too high. The moduli are Voigt's averages, an upper bound. Neighbours are counted within 1.32 times the cation's usual distance to its three nearest anions, and their means are over the cations. The mean bond length averages each kind of bond's median. The formation energy is from the elements' crystals and molecules, with no correction. The electrons' responses are plain r²SCAN's. The spectrum is of independent electrons on a finer mesh, with the empty bands raised by HSE06's shift. Tauc's line is fitted where α is 30,000 to 200,000 per cm, and no gap is given where it ends well below the cells' lowest transitions. The index is at 633 nm, from ε∞ in a finite field, with that spectrum's dispersion.", "check_against_measurements": {"summary": "Against measurements on dense films and bulk glasses of oxides and oxynitrides, this method's mean error, and its root-mean-square error in a change, were: density 1% low and 5% (45 cases); Young's modulus 18% low and 21% (29 cases); index 1% high and 3% (34 cases); dielectric constant κ 3% low and 37% (76 cases); Tauc gap 13% low and 23% (31 cases, and 1 with no value). Over amorphous materials of all sorts, they were 1% high and 2% for 50 bond lengths, and 1% high and 13% for 53 coordination numbers. No formation energy or thermal conductivity was compared.", "properties": {"density": {"bar": "met", "least_change_taken_as_resolved": "12%"}, "Young's modulus": {"bar": "missed, with an error in a change of 21% (23% among films), against a bar of 11% and 64% for predicting no change", "least_change_taken_as_resolved": "26%"}, "refractive index": {"bar": "missed, with an error in a change of 4.1% among films, against a bar of 3.5% and 19% for predicting no change", "least_change_taken_as_resolved": "7%"}, "dielectric constant κ": {"bar": "missed, with an error in a change of 37% (45% among films), against a bar of 15% and 90% for predicting no change", "least_change_taken_as_resolved": "57%"}, "Tauc gap": {"bar": "missed, with an error in a change of 23%, against a bar of 9% and 39% for predicting no change", "least_change_taken_as_resolved": "26%"}, "mean bond length": {"bar": "missed, with an error in a change of 2.7% among films, against a bar of 2% and 22% for predicting no change", "least_change_taken_as_resolved": "4%"}, "mean coordination number": {"bar": "missed, with an error in a change of 13% (15% among films), against a bar of 10% and 69% for predicting no change", "least_change_taken_as_resolved": "17%"}}}, "atoms_in_the_cell": {"Al": 24, "Hf": 18, "N": 26, "O": 33}, "density_g_per_cm3": 6.687, "youngs_modulus_gpa": 196.075, "mean_coordination": 4.929, "mean_bond_length_angstrom": 1.993, "formation_energy_ev_per_atom": -2.543, "static_dielectric_constant": 15.756, "refractive_index": 2.166, "tauc_gap_ev": 3.842, "bulk_modulus_gpa": 153.794, "shear_modulus_gpa": 76.145, "electronic_dielectric_constant": 4.49, "hse06_gap_between_levels_at_gamma_ev": 3.679, "failures": [], "structure_from_the_learned_potential": {"cubic_cell_side_angstrom": 10.571, "positions_angstrom": {"Al": [[2.035, 10.158, 3.206], [4.069, 10.332, 4.912], [7.303, 10.367, 8.791], [1.687, 9.28, 6.553], [8.145, 5.415, 3.699], [0.036, 6.747, 2.33], [8.473, 8.371, 4.007], [3.568, 4.54, 5.296], [4.793, 5.708, 10.4], [4.435, 0.254, 7.467], [0.429, 3.585, 8.929], [0.304, 6.821, 5.489], [5.097, 8.024, 8.573], [6.147, 8.062, 0.754], [8.958, 4.892, 0.499], [7.804, 6.598, 8.878], [9.007, 8.923, 6.66], [2.011, 4.89, 0.766], [2.489, 7.202, 4.13], [4.511, 0.115, 10.125], [8.798, 2.16, 10.119], [9.113, 5.0, 6.882], [9.896, 0.979, 4.153], [5.663, 5.184, 7.443]], "Hf": [[5.54, 10.504, 2.288], [6.064, 2.733, 9.985], [7.847, 2.575, 2.373], [2.264, 8.318, 0.357], [3.284, 3.569, 8.664], [10.088, 8.132, 9.298], [3.44, 2.563, 1.847], [5.538, 7.724, 5.222], [9.005, 1.789, 7.239], [1.753, 1.777, 6.161], [0.522, 4.136, 3.93], [0.344, 2.098, 1.541], [5.065, 5.143, 2.789], [1.447, 0.672, 9.32], [9.161, 9.764, 1.191], [5.834, 2.807, 4.746], [2.003, 6.249, 7.81], [6.911, 0.117, 5.198]], "N": [[6.598, 1.301, 3.397], [5.415, 9.417, 4.033], [3.346, 4.894, 7.147], [9.544, 3.6, 7.867], [2.014, 1.68, 0.427], [0.431, 9.298, 0.277], [4.207, 3.441, 3.631], [5.294, 4.473, 9.112], [9.155, 6.406, 10.09], [0.919, 6.23, 3.86], [1.655, 2.395, 8.099], [5.504, 9.832, 8.718], [4.901, 1.118, 5.85], [7.614, 3.58, 0.495], [1.928, 3.535, 5.188], [10.458, 1.199, 5.857], [4.123, 6.299, 4.281], [5.084, 1.455, 0.811], [3.884, 4.507, 0.995], [8.977, 1.197, 1.14], [7.418, 1.627, 8.98], [1.791, 4.769, 9.476], [6.859, 4.195, 3.365], [9.663, 2.657, 3.348], [1.5, 3.719, 2.154], [1.977, 7.566, 5.989]], "O": [[5.402, 6.96, 7.183], [0.534, 0.406, 2.896], [7.147, 9.204, 1.661], [0.099, 9.257, 7.473], [10.064, 1.231, 9.13], [2.534, 0.029, 7.46], [8.558, 7.822, 7.901], [5.615, 6.476, 1.278], [5.462, 4.358, 5.922], [7.575, 2.039, 5.798], [9.25, 5.144, 5.086], [8.081, 10.388, 7.142], [9.733, 8.105, 5.253], [4.37, 9.148, 6.329], [9.326, 5.416, 2.245], [7.291, 6.958, 3.863], [8.656, 10.241, 4.037], [7.498, 5.435, 7.561], [1.478, 7.654, 9.15], [2.22, 10.269, 5.007], [4.732, 9.169, 0.815], [2.924, 9.918, 9.903], [7.375, 8.687, 5.596], [2.339, 8.49, 2.77], [3.532, 0.546, 2.999], [0.074, 6.007, 7.081], [6.412, 7.374, 9.665], [8.442, 9.481, 9.885], [10.139, 3.486, 0.017], [3.866, 7.088, 9.59], [4.334, 1.609, 8.808], [1.357, 6.522, 1.129], [9.551, 8.16, 2.548]]}}, "structure_relaxed_by_dft": {"cubic_cell_side_angstrom": 10.568, "positions_angstrom": {"Al": [[2.082, 10.202, 3.237], [4.098, 10.091, 5.262], [7.303, 10.403, 8.826], [1.578, 9.345, 6.553], [8.157, 5.357, 3.709], [0.061, 6.725, 2.375], [8.527, 8.372, 4.03], [3.565, 4.549, 5.263], [4.815, 5.795, 10.239], [4.485, 0.393, 7.617], [0.449, 3.613, 8.908], [0.36, 6.854, 5.531], [5.061, 8.107, 8.252], [6.097, 8.083, 0.666], [8.941, 4.886, 0.526], [7.754, 6.589, 8.88], [8.995, 8.923, 6.695], [2.026, 4.911, 0.753], [2.522, 7.223, 4.13], [4.496, 0.061, 10.206], [8.789, 2.172, 10.121], [9.205, 5.049, 6.882], [9.914, 0.974, 4.148], [5.797, 5.119, 7.389]], "Hf": [[5.419, 10.458, 2.351], [6.047, 2.756, 9.98], [7.816, 2.517, 2.392], [2.157, 8.398, 0.44], [3.278, 3.632, 8.654], [10.021, 8.143, 9.356], [3.434, 2.535, 1.77], [5.657, 7.587, 5.133], [9.0, 1.8, 7.228], [1.773, 1.758, 6.157], [0.524, 4.13, 3.928], [0.336, 2.115, 1.519], [5.063, 5.111, 2.698], [1.425, 0.683, 9.285], [9.073, 9.771, 1.279], [5.761, 2.748, 4.713], [2.128, 6.37, 7.873], [6.916, 0.12, 5.217]], "N": [[6.551, 1.234, 3.416], [5.277, 9.346, 4.111], [3.258, 4.887, 7.096], [9.627, 3.591, 7.771], [1.978, 1.723, 0.373], [0.359, 9.337, 0.359], [4.191, 3.436, 3.565], [5.331, 4.478, 9.035], [9.075, 6.417, 10.128], [0.956, 6.228, 3.909], [1.679, 2.4, 8.086], [5.519, 9.884, 8.795], [4.941, 1.024, 5.914], [7.595, 3.581, 0.526], [1.962, 3.473, 5.13], [10.495, 1.08, 5.871], [4.142, 6.262, 4.233], [5.123, 1.428, 0.813], [3.907, 4.499, 0.859], [8.971, 1.211, 1.142], [7.426, 1.675, 8.958], [1.779, 4.816, 9.463], [6.833, 4.165, 3.376], [9.64, 2.66, 3.368], [1.487, 3.739, 2.14], [2.014, 7.652, 5.993]], "O": [[5.576, 6.849, 7.045], [0.583, 0.459, 2.92], [7.065, 9.169, 1.684], [0.073, 9.27, 7.557], [10.044, 1.254, 9.118], [2.58, 0.026, 7.449], [8.509, 7.832, 7.928], [5.534, 6.51, 1.209], [5.412, 4.27, 5.926], [7.584, 2.021, 5.772], [9.268, 5.156, 5.09], [8.067, 10.384, 7.165], [9.779, 8.145, 5.294], [4.508, 8.956, 6.596], [9.349, 5.389, 2.276], [7.325, 6.925, 3.89], [8.667, 10.24, 3.933], [7.587, 5.387, 7.57], [1.383, 7.64, 9.292], [2.312, 10.277, 5.024], [4.658, 9.14, 0.833], [2.884, 9.941, 9.924], [7.424, 8.709, 5.552], [2.322, 8.52, 2.789], [3.456, 0.604, 2.765], [0.112, 6.093, 7.124], [6.294, 7.347, 9.572], [8.392, 9.502, 9.943], [10.109, 3.497, 10.546], [3.832, 7.054, 9.224], [4.336, 1.706, 8.845], [1.387, 6.534, 1.184], [9.557, 8.12, 2.573]]}}, "run_times": ["melt and quench on the learned potential PET-MAD-S 1.6 (with VASP's single points, to correct its pressure), 6 runs (101 atoms): 7,000 to 7,172 s each on 4 vCPUs (AMD EPYC).", "r²SCAN+rVV10 relaxation in VASP, 6 runs (101 atoms): 269 to 416 s each on 16 vCPUs (AMD EPYC, Intel Xeon).", "r²SCAN response to a field in VASP, 4 runs (101 atoms): 732 to 1,768 s each on 16 vCPUs (AMD EPYC, Intel Xeon).", "r²SCAN+rVV10 force constants in VASP, 4 runs (101 atoms): 452 to 774 s each on 16 vCPUs (AMD EPYC, Intel Xeon).", "r²SCAN+rVV10 elastic constants in VASP, 6 runs (101 atoms): 605 to 1,172 s each on 16 vCPUs (AMD EPYC, Intel Xeon).", "HSE06 levels in VASP, 4 runs (101 atoms): 162 to 279 s each on 16 vCPUs (AMD EPYC, Intel Xeon).", "r²SCAN optical spectrum in VASP, 4 runs (101 atoms): 404 to 847 s each on 16 vCPUs (AMD EPYC)."]}